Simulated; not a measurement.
{"material": "amorphous SiO₂/largely crystalline HfO₂ with an oxide layer of 50% Nb and 50% Tl", "family": "dipole layers between amorphous silica and largely crystalline hafnia", "design": {"dopant": "Nb", "codopant": "Tl", "share": 50}, "added_cations_1e14_per_cm2": {"Nb": 3.63, "Tl": 3.63}, "method": "Learned potentials made this structure. NEP89 quenched the two films, and PET-MAD relaxed them, and then, with every mass set to 25 u, melted the middle of the stack at 5000 K, held it at 3200 K for 4.5 ps, cooled it to 1400 K in 9 ps and then to 100 K, and relaxed it. r²SCAN at 500 eV (PAW, Γ point, dipole correction) then relaxed it for up to 12 steps, towards 0.12 eV/Å. Atoms tagged 0 stayed where the potentials put them, and those tagged 2 moved as one body. The undoped stacks' and crystalline oxides' values were calculated beforehand in the DFT code, with the same PAW files. A threshold shift is the vacuum step of a blank, which is the same stack with a layer of HfO₂, less this stack's.", "check_against_measurements": "This method missed its check: for six elements, differences between mean shifts were 0.32 V off, where 0.25 was allowed and predicting no change gives 0.44. That supports a large change's direction, and not its size. The other quantities are unchecked. No measured shift was compared for Nb. No measured shift was compared for Tl.", "limits": "There is no silicon channel, gate metal or fixed charge, and the layer was put at the interface by hand. The potentials have no explicit long-range electrostatics. PET-MAD's energies favour large dipoles more than r²SCAN's do, so it probably exaggerates differences between layers. The slab's free faces can set its gap. The melt's height is fixed by an assumed volume for each oxide, which the added thickness mostly repeats.", "note": "This is one small glass. Its step scatters from glass to glass by 0.6 to 1.2 V, depending on the layer, so only the mean of many is a prediction. A state's shares are as the DFT code divides it among the atoms, and another division would give other shares.", "zero_of_the_shifts": "The blank only adds HfO₂ to HfO₂, which should shift nothing, yet its vacuum step lies 0.26 ± 0.05 V from that of the stack with no layer, for an unknown cause. So the zero of these shifts is unsure by about that much, and those from the blank were mostly more negative than the measured ones.", "threshold_shift_of_all_cells_V": {"mean": -0.577, "standard_error": 0.077, "cells": 125, "mean_from_the_stack_with_no_layer": -0.313}, "r2SCAN": {"vacuum_step_hafnia_less_silica_eV": -1.758, "slab_gap_eV": 1.968, "highest_filled_state_shares": {"O": 0.58, "Si": 0.04, "Hf": 0.0, "Tl": 0.38, "Nb": 0.0}, "lowest_empty_state_shares": {"O": 0.31, "Si": 0.0, "Hf": 0.04, "Tl": 0.02, "Nb": 0.64}, "threshold_shift_V": 0.078, "largest_force_left_eV_per_angstrom": 0.096, "dopants": {"Nb": {"effective_coordination_number": 4.31, "oxygen_bond_angstrom": 1.904, "share_of_its_oxygens_on_Si": 0.11, "share_of_its_oxygens_on_Hf": 0.72}, "Tl": {"effective_coordination_number": 3.06, "oxygen_bond_angstrom": 2.634, "share_of_its_oxygens_on_Si": 0.33, "share_of_its_oxygens_on_Hf": 0.42}}, "Si_O_Si_bridges": 45, "oxygens_on_one_Si": 6, "O_O_bonds": 0}, "structure_from_the_learned_potentials": {"cell_angstrom": [10.5, 10.5, 30.0], "elements": "O O Si O O Si O Si Si O O O Si O O O O O O O O O O Si O O O O O Si Si O Si Si O O O O Si O O O O Si Si O Si Si Si O O Si Si O Si O O O Si O O O Si O Si O O Si O O O Si O O Hf O O O Hf O Hf O O O O O O Hf O O Hf O O O O O Hf O Hf O Hf O Hf O Hf Hf O Hf Hf Hf O Hf O O Hf O O Hf O Hf O Hf O O O O O O O O Hf Hf O Hf O O O O Hf O Hf O O O O Tl Nb Tl O O Tl O O Nb O Nb O O Tl O Nb O O O", "tags": "10111001000001111011110001100110010111100010001010000010110100100001101012122121121112211211112112221122221222212121212211221221111211122221121211111111111111111111", "positions_angstrom": [[7.189, 8.164, 11.696], [4.267, 9.809, 9.007], [1.896, 0.89, 12.196], [1.853, 3.774, 14.911], [0.301, 0.915, 12.446], [1.011, 0.326, 6.96], [6.202, 9.382, 7.086], [7.626, 9.36, 14.521], [4.406, 6.244, 7.428], [1.91, 1.123, 5.858], [3.037, 5.492, 7.819], [6.726, 3.792, 5.399], [10.164, 8.204, 6.847], [1.028, 6.324, 10.27], [8.71, 10.208, 13.652], [2.398, 9.981, 12.881], [8.408, 1.784, 11.982], [7.624, 4.59, 7.817], [2.351, 8.801, 10.511], [6.179, 9.029, 13.852], [2.528, 2.194, 12.934], [2.426, 0.824, 10.625], [8.337, 10.475, 8.077], [10.288, 6.881, 9.388], [7.386, 8.302, 9.125], [1.907, 3.954, 9.576], [8.788, 10.075, 10.65], [5.408, 3.419, 7.68], [9.9, 5.67, 8.382], [2.994, 8.737, 12.009], [5.826, 8.214, 12.505], [10.489, 1.35, 7.665], [3.357, 1.663, 6.385], [1.93, 5.078, 10.732], [8.288, 2.269, 6.745], [1.423, 4.424, 12.163], [3.458, 5.6, 11.004], [3.662, 4.738, 13.431], [8.179, 8.572, 10.508], [9.252, 4.658, 5.895], [2.946, 2.609, 7.666], [0.332, 9.541, 6.234], [4.588, 8.968, 11.809], [2.288, 4.052, 7.994], [7.985, 3.82, 6.427], [8.599, 2.178, 9.381], [7.999, 1.066, 10.539], [4.647, 9.438, 7.466], [2.74, 10.082, 9.557], [0.233, 6.815, 6.212], [1.908, 10.267, 8.184], [6.268, 4.406, 8.67], [8.918, 1.454, 7.983], [4.84, 5.424, 6.062], [2.331, 3.755, 13.374], [10.433, 8.205, 8.461], [2.82, 7.328, 12.809], [6.48, 3.974, 10.175], [7.622, 9.087, 7.74], [9.276, 7.362, 10.561], [4.16, 0.255, 6.613], [5.475, 5.844, 8.637], [9.347, 1.136, 13.147], [4.175, 7.852, 7.219], [10.364, 5.351, 6.85], [8.543, 8.26, 6.687], [1.026, 4.237, 6.993], [3.858, 6.063, 12.515], [5.349, 6.657, 12.737], [4.233, 2.712, 5.469], [6.473, 0.785, 10.372], [5.255, 3.833, 6.084], [5.523, 7.79, 20.944], [6.641, 0.739, 24.541], [9.049, 3.117, 16.08], [6.644, 4.238, 24.551], [1.39, 0.737, 24.542], [7.902, 4.521, 20.362], [2.685, 9.479, 24.172], [6.867, 2.86, 16.018], [6.536, 6.018, 20.461], [9.411, 2.487, 22.782], [1.67, 0.787, 17.165], [4.61, 0.902, 16.892], [2.725, 0.604, 20.255], [9.082, 7.739, 24.594], [6.689, 5.985, 22.589], [1.504, 5.914, 20.448], [0.171, 4.022, 17.042], [6.686, 9.488, 22.584], [9.565, 7.897, 19.223], [6.235, 10.014, 18.534], [0.424, 9.411, 18.835], [2.717, 7.465, 20.412], [6.69, 2.495, 22.587], [2.423, 5.298, 18.508], [4.022, 4.244, 19.221], [1.438, 5.983, 22.589], [2.688, 2.482, 24.175], [6.642, 7.74, 24.543], [6.683, 9.424, 20.372], [5.89, 0.784, 20.904], [7.937, 9.485, 24.168], [4.158, 9.481, 22.782], [0.024, 0.736, 23.068], [7.938, 2.485, 24.172], [3.106, 9.346, 18.565], [7.938, 5.986, 24.174], [2.686, 5.98, 24.177], [0.023, 7.736, 23.068], [3.831, 7.733, 24.599], [9.839, 0.748, 19.092], [3.836, 4.231, 24.601], [1.696, 6.354, 16.055], [5.272, 7.733, 23.072], [0.223, 7.775, 20.933], [4.16, 5.983, 22.789], [6.602, 0.918, 17.189], [1.389, 7.732, 24.544], [0.027, 4.236, 23.072], [5.376, 4.204, 20.913], [1.856, 9.238, 20.363], [9.082, 0.733, 24.593], [9.409, 9.487, 22.776], [10.347, 5.96, 19.18], [3.83, 0.728, 24.595], [1.44, 2.492, 22.588], [6.463, 5.893, 16.033], [0.196, 4.155, 20.96], [0.282, 0.767, 20.934], [6.746, 2.61, 20.488], [5.277, 4.235, 23.076], [5.621, 5.54, 18.684], [1.719, 2.398, 20.533], [2.744, 4.254, 20.785], [4.162, 2.485, 22.788], [1.436, 9.484, 22.585], [9.086, 4.234, 24.595], [5.272, 0.733, 23.069], [9.187, 7.381, 17.273], [9.536, 4.077, 19.23], [1.393, 4.235, 24.55], [8.512, 2.131, 19.851], [9.41, 5.986, 22.785], [9.073, 5.01, 15.057], [5.073, 2.35, 11.282], [6.072, 4.283, 17.034], [0.99, 9.133, 15.849], [8.268, 7.866, 14.776], [9.444, 2.144, 14.403], [4.64, 7.9, 17.364], [4.183, 4.251, 16.893], [7.732, 7.454, 19.823], [1.903, 4.736, 16.625], [5.962, 2.865, 18.56], [8.314, 6.382, 15.97], [8.597, 9.786, 19.817], [8.155, 4.553, 17.54], [8.286, 4.616, 11.603], [7.252, 10.158, 15.855], [3.175, 0.674, 18.106], [0.414, 2.51, 19.025], [3.158, 2.526, 18.888], [8.781, 1.496, 17.346]]}, "structure_after_r2SCAN": {"cell_angstrom": [10.5, 10.5, 30.0], "elements": "O O Si O O Si O Si Si O O O Si O O O O O O O O O O Si O O O O O Si Si O Si Si O O O O Si O O O O Si Si O Si Si Si O O Si Si O Si O O O Si O O O Si O Si O O Si O O O Si O O Hf O O O Hf O Hf O O O O O O Hf O O Hf O O O O O Hf O Hf O Hf O Hf O Hf Hf O Hf Hf Hf O Hf O O Hf O O Hf O Hf O Hf O O O O O O O O Hf Hf O Hf O O O O Hf O Hf O O O O Tl Nb Tl O O Tl O O Nb O Nb O O Tl O Nb O O O", "tags": "10111001000001111011110001100110010111100010001010000010110100100001101012122121121112211211112112221122221222212121212211221221111211122221121211111111111111111111", "positions_angstrom": [[7.197, 8.178, 11.697], [4.267, 9.809, 9.007], [1.908, 0.876, 12.187], [1.834, 3.788, 14.863], [0.317, 0.893, 12.438], [1.011, 0.326, 6.96], [6.202, 9.382, 7.086], [7.605, 9.38, 14.472], [4.406, 6.244, 7.428], [1.91, 1.123, 5.858], [3.037, 5.492, 7.819], [6.726, 3.792, 5.399], [10.164, 8.204, 6.847], [1.034, 6.325, 10.26], [8.694, 10.207, 13.595], [2.426, 9.972, 12.864], [8.428, 1.79, 11.956], [7.624, 4.59, 7.817], [2.342, 8.789, 10.495], [6.146, 9.07, 13.82], [2.54, 2.183, 12.919], [2.421, 0.812, 10.614], [8.337, 10.475, 8.077], [10.288, 6.881, 9.388], [7.386, 8.302, 9.125], [1.904, 3.948, 9.571], [8.804, 10.07, 10.639], [5.408, 3.419, 7.68], [9.9, 5.67, 8.382], [2.999, 8.723, 11.987], [5.823, 8.216, 12.484], [10.489, 1.35, 7.665], [3.357, 1.663, 6.385], [1.94, 5.081, 10.717], [8.288, 2.269, 6.745], [1.436, 4.424, 12.142], [3.469, 5.602, 10.977], [3.684, 4.721, 13.394], [8.184, 8.572, 10.505], [9.252, 4.658, 5.895], [2.946, 2.609, 7.666], [0.332, 9.541, 6.234], [4.589, 8.945, 11.759], [2.288, 4.052, 7.994], [7.985, 3.82, 6.427], [8.599, 2.178, 9.381], [8.005, 1.053, 10.53], [4.647, 9.438, 7.466], [2.738, 10.073, 9.551], [0.233, 6.815, 6.212], [1.908, 10.267, 8.184], [6.268, 4.406, 8.67], [8.918, 1.454, 7.983], [4.84, 5.424, 6.062], [2.347, 3.748, 13.341], [10.433, 8.205, 8.461], [2.831, 7.314, 12.789], [6.487, 3.965, 10.169], [7.622, 9.087, 7.74], [9.279, 7.362, 10.558], [4.16, 0.255, 6.613], [5.475, 5.844, 8.637], [9.358, 1.123, 13.114], [4.175, 7.852, 7.219], [10.364, 5.351, 6.85], [8.543, 8.26, 6.687], [1.026, 4.237, 6.993], [3.873, 6.055, 12.488], [5.357, 6.659, 12.733], [4.233, 2.712, 5.469], [6.482, 0.764, 10.376], [5.255, 3.833, 6.084], [5.49, 7.854, 20.835], [6.618, 0.808, 24.423], [9.018, 3.172, 15.979], [6.621, 4.307, 24.433], [1.367, 0.806, 24.423], [7.854, 4.597, 20.243], [2.662, 9.548, 24.054], [6.835, 2.951, 15.894], [6.492, 6.09, 20.33], [9.388, 2.556, 22.664], [1.629, 0.897, 17.032], [4.565, 0.952, 16.716], [2.705, 0.672, 20.115], [9.06, 7.808, 24.475], [6.666, 6.054, 22.471], [1.472, 5.997, 20.332], [0.111, 4.076, 16.972], [6.663, 9.557, 22.466], [9.503, 7.957, 19.107], [6.169, 10.144, 18.44], [0.334, 9.486, 18.683], [2.653, 7.566, 20.302], [6.667, 2.564, 22.469], [2.388, 5.38, 18.396], [3.981, 4.3, 19.103], [1.415, 6.052, 22.471], [2.665, 2.551, 24.057], [6.619, 7.809, 24.424], [6.627, 9.496, 20.258], [5.843, 0.858, 20.803], [7.914, 9.554, 24.05], [4.135, 9.55, 22.664], [0.001, 0.805, 22.95], [7.915, 2.554, 24.054], [3.003, 9.415, 18.393], [7.915, 6.054, 24.056], [2.664, 6.049, 24.059], [0.0, 7.804, 22.95], [3.808, 7.802, 24.481], [9.757, 0.818, 19.0], [3.813, 4.3, 24.483], [1.622, 6.388, 15.927], [5.249, 7.802, 22.953], [0.167, 7.854, 20.809], [4.137, 6.052, 22.67], [6.539, 1.007, 17.062], [1.366, 7.801, 24.426], [0.004, 4.305, 22.954], [5.332, 4.271, 20.793], [1.787, 9.336, 20.217], [9.059, 0.802, 24.474], [9.386, 9.556, 22.658], [10.3, 6.024, 19.094], [3.807, 0.796, 24.477], [1.417, 2.561, 22.47], [6.44, 5.971, 15.922], [0.17, 4.214, 20.842], [0.266, 0.806, 20.81], [6.697, 2.679, 20.374], [5.254, 4.304, 22.957], [5.568, 5.602, 18.564], [1.681, 2.463, 20.408], [2.71, 4.325, 20.663], [4.14, 2.554, 22.67], [1.413, 9.552, 22.467], [9.063, 4.303, 24.477], [5.249, 0.802, 22.951], [9.221, 7.424, 17.152], [9.494, 4.144, 19.13], [1.37, 4.304, 24.432], [8.479, 2.203, 19.802], [9.387, 6.054, 22.667], [9.038, 5.03, 14.929], [5.029, 2.325, 11.208], [6.029, 4.372, 16.907], [0.885, 9.109, 15.877], [8.236, 7.884, 14.709], [9.452, 2.124, 14.372], [4.635, 8.032, 17.182], [4.148, 4.311, 16.77], [7.636, 7.523, 19.598], [1.846, 4.792, 16.544], [5.93, 2.912, 18.437], [8.313, 6.396, 15.884], [8.544, 9.841, 19.761], [8.116, 4.647, 17.429], [8.408, 4.577, 11.454], [7.259, 10.196, 15.804], [3.131, 0.752, 17.949], [0.364, 2.556, 18.921], [3.095, 2.601, 18.749], [8.706, 1.592, 17.288]]}, "run_times": ["melt and quench of 2 cells with the learned potential PET-MAD, 64 runs (164 atoms): 2,164 to 11,485 s each on 4 vCPUs (AMD EPYC, Intel Xeon).", "r²SCAN relaxation, 126 runs (164 atoms): 118 to 1,470 s each on 16 vCPUs (AMD EPYC, Intel Xeon).", "HSE06 single point, 4 runs (164 atoms): 446 to 1,003 s each on 16 vCPUs (AMD EPYC, Intel Xeon)."]}